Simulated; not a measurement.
{"formula": "RbNaPtP2", "space_group": "Cmcm", "property": "band gap under pressure", "method": {"name": "r²SCAN, from cells of slightly less and more volume with the shape and atoms relaxed, at 0 K", "program": "dft", "known_error": "In our tests of r²SCAN on nine mostly stiff crystals without moments, the gap's dE/d ln V was on average 1.0 eV from the measured one and its dE/dP 7 meV per GPa, though a soft crystal's error per GPa can be many times that."}, "notes": ["The slopes leave out spin–orbit coupling, which can change them."], "values": {"gap_slope_with_pressure_meV_per_GPa": -232, "gap_slope_with_log_volume_eV": 6.96, "least_direct_gap_slope_with_log_volume_eV": 5.2, "hydrostatic_bulk_modulus_GPa": 30.0}, "structure": {"cell": {"a": 6.456, "b": 12.278, "c": 6.067}, "sites": [["Rb", "4c", 0, 0.402, 0.25], ["Na", "4c", 0, 0.7908, 0.25], ["Pt", "4a", 0, 0, 0], ["P", "8g", 0.1689, 0.123, 0.25]], "relaxed_in": "r²SCAN", "starting_structure": "a calculated one, made by putting other elements into a structure from the Materials Project or the Crystallography Open Database and relaxing it with the learned potential PET-OMat"}, "ground_state": {"method": "r²SCAN", "program": "dft", "energy_above_hull_meV_per_atom": 33, "band_gap_eV": 0.61, "band_gap_with_spin_orbit_eV": 0.57, "magnetic_order": "none"}, "notes_on_the_results": {"notes": ["With 2% less and more volume (steps of 0.02 in ln V), and the shape and atoms relaxed, the pressure changes by +0.63 and −0.57 GPa, which is a bulk modulus of 30.0 GPa. Each 1% of volume changes a by 0.39%, b by 0.06% and c by 0.55%.", "The r²SCAN gap changes by −139 meV when squeezed and by +139 meV when stretched, so dE/d ln V is 6.96 eV and dE/dP is −231.8 meV per GPa.", "The least direct gap changes by −101 meV when squeezed and by +107 meV when stretched, so its dE/d ln V is 5.20 eV and its dE/dP is −173.3 meV per GPa.", "The remaining notes are on the crystal's structure and ground state.", "At its size, the gap in r²SCAN is typically 20 to 40% too narrow, by our tests, and can be under half the real one."]}, "run_times": {"this_property": ["r²SCAN relaxation in a fixed cell, 8 runs (10 atoms, 144 k-points): from 6 s (1 step) to 18 s (4 steps) on 16 vCPUs (Intel Xeon), summing to 89 s.", "r²SCAN single point with band energies, 3 runs (10 atoms, 96 k-points, bands at 35 k-points): 19 to 20 s each on 4 vCPUs (Intel Xeon), summing to 58 s.", "Together these used 28 vCPU-minutes."]}}